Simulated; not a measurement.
{"formula": "SrLaAgS3", "space_group": "Pnma", "property": "refractive index and optical absorption", "method": {"name": "r²SCAN+rVV10 by independent particles, moved to HSE06's gap, without excitons, local fields, phonons or spin–orbit coupling", "program": "dft", "known_error": "In our tests on 54 crystals with direct gaps over 1.2 eV, it missed the refractive index measured below the gap by 3% on average, while Abbe numbers were about a quarter too high, and absorption near the edge was often only half the measured."}, "notes": ["r²SCAN+rVV10 misplaces the f levels of La, so the transitions from or to them are unreliable.", "The onsets share the error of HSE06's gap. In our tests on 80 compounds of Cu or Ag, HSE06 missed the measured gap by 0.35 eV on average, and was usually too narrow.", "The remaining notes are on the crystal's structure and ground state.", "r²SCAN+rVV10 puts Cu's and Ag's filled d levels too high, so such a compound's gap is typically 0.6 to 1.1 eV too narrow, and can close."], "values": {"refractive_index_at_long_wavelengths": 2.42, "electronic_permittivity": 5.83, "refractive_index_at_589_nm": 2.56, "refractive_index_at_589_nm_by_polarisation": {"along a": 2.55, "along b": 2.59, "along c": 2.54}, "birefringence_at_long_wavelengths": 0.053, "birefringence_at_589_nm": 0.053, "abbe_number": null, "onset_of_direct_absorption_at_1_per_μm_eV": 3.11, "onset_above_band_gap_eV": 0.42, "onset_of_direct_absorption_at_10_per_μm_eV": 3.81, "direct_absorption_at_589_nm_per_μm": 0, "efficiency_of_an_ideal_solar_cell_0.5_μm_thick_by_direct_absorption_percent": 3.6}, "structure": {"cell": {"a": 10.84, "b": 4.144, "c": 13.128}, "sites": [["Ag", "4c", 0.2321, 0.25, 0.2268], ["Sr", "4c", 0.2919, 0.25, 0.5001], ["La", "4c", 0.0165, 0.25, 0.7303], ["S", "4c", 0.0418, 0.25, 0.1175], ["S", "4c", 0.2571, 0.25, 0.8388], ["S", "4c", 0.4009, 0.25, 0.0964]], "relaxed_in": "r²SCAN+rVV10", "starting_structure": "a calculated one from the Open Quantum Materials Database"}, "ground_state": {"method": "r²SCAN+rVV10", "program": "dft", "energy_above_hull_meV_per_atom": 37, "magnetic_order": "none"}, "notes_on_the_results": {"notes": ["Every transition is moved up by 0.51 eV, which makes the least direct gap 2.70 eV, as in HSE06. That is also its band gap.", "The transition across r²SCAN+rVV10's least direct gap, at Γ, is forbidden or nearly so: its Kane energy 2|p|²/m is under 0.01 eV. The first transition at that point whose mean Kane energy is 1 eV or more lies 0.78 eV higher.", "Direct absorption that is under 1 per μm, but can still matter in a thick piece, begins at the least direct gap of 2.70 eV.", "Some polarisation reaches 1 per μm at 3.08 eV, and at 3.32 eV all of them do, a spread of 0.25 eV. By axis, it is first reached at 3.32 eV along a, 3.29 eV along b and 3.08 eV along c.", "Up to 10 eV, the mean ε₂, smoothed by 0.1 eV, has peaks of 8.4 at 4.3 eV and 6.8 at 7.1 eV.", "The mean index rises by 0.1277 from 656 to 486 nm, for an Abbe number of 12.2, which doesn't count, since the crystal absorbs at or near those wavelengths.", "Sunlight (AM1.5G) offers 4.0 mA/cm² above the band gap of 2.70 eV, of which a film 500 nm thick on a mirror, with no reflection at its front, absorbs 1.6. With only the radiative loss of a perfect absorber with that gap, a film's efficiency would be 3.6%."]}, "run_times": {"this_property": ["HSE06 single point with band energies (24 atoms, 24 k-points, bands at 3 k-points): 34 s on 32 vCPUs (AMD EPYC).", "r²SCAN+rVV10 single point with independent-particle optics (24 atoms, 32 k-points, 292 bands, k·p interpolation between the k-points): 3.9 min on 4 vCPUs (AMD EPYC).", "r²SCAN+rVV10 single point with independent-particle optics (24 atoms, 32 k-points, 1 k-point for the optics, 110 empty bands): 79 s on 4 vCPUs (AMD EPYC).", "Together these used 39 vCPU-minutes."]}}